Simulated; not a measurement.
{"formula": "Ag4Cu3F10", "space_group": "I4/mmm", "property": "surface energy and work function", "of": {"face": "(0 0 1)", "terminations": ["CuF2, with AgF at 1.98 Å, CuF2 at 3.92 Å and Ag at 5.62 Å beneath it as cut", "AgF, with CuF2 at 1.94 Å and Ag at 3.64 Å beneath it as cut"]}, "method": {"name": "r²SCAN on a slab", "program": "dft", "known_error": "In our r²SCAN tests on four faces of Fe and Ni, work functions were 0.25 to 1.0 eV too low, and Fe's mean surface energy matched measurement; other magnets' are untested."}, "notes": ["The slab was started in the crystal's magnetic order, and no other was tried at the face.", "The surface stress is rough: in our test on one face of a metal, it went from 0.8 to 1.9 N/m with the mesh and the thickness.", "The moments are sizes, for each element's outermost atoms, however deep those lie. Each is within a sphere whose radius is about 0.4 of its atom's shortest bond, so a change in that bond at the face changes the value by that alone.", "The cut breaks 25.4 Ag–F (2.77 Å) and 6.3 Cu–F (2.02 Å) bonds per nm², for the two new faces together.", "The slab's two sides differ, so its energy and stress are their means, and any pair of numbers is in the order of the terminations.", "The slab is bare and stoichiometric. A learned potential (PET-OMat) chose its cut and starting positions, from which r²SCAN relaxed it, with its middle held. A reconstruction may have been missed, and no other thickness was tried.", "The remaining notes are on the crystal's structure and ground state.", "Without a U, r²SCAN can turn an insulating oxide or halide with moments into a metal.", "r²SCAN can give a metal moments that are too large, or that the real one lacks, and can choose the wrong order."], "caution": "The crystal's structure or ground state is in some doubt; see the notes after the results.", "values": {"mean_surface_energy_J_per_m2": 0.45, "work_function_eV": [5.51, 4.63], "mean_tensile_surface_stress_averaged_over_directions_N_per_m": 1.1, "outer_atoms_move_out_from_slab_middle_A": [{"F": 0.02, "Cu": 0.04}, {"F": -0.02, "Ag": -0.34}], "moment_within_spheres_of_topmost_atoms_μB": [{"Cu": 0.67}, {"Cu": 0.78}], "their_moment_within_spheres_in_the_crystal_μB": [{"Cu": 0.72}, {"Cu": 0.79}]}, "structure": {"cell": {"a": 3.969, "c": 27.581}, "sites": [["Ag", "4e", 0, 0, 0.2962], ["Ag", "4e", 0, 0, 0.4297], ["Cu", "2a", 0, 0, 0], ["Cu", "4e", 0, 0, 0.1432], ["F", "4c", 0, 0.5, 0], ["F", "4e", 0, 0, 0.0731], ["F", "4e", 0, 0, 0.2137], ["F", "8g", 0, 0.5, 0.1414]], "relaxed_in": "r²SCAN", "starting_structure": "a calculated one from the Alexandria database", "slab": {"atoms": 17, "thickness_A": 13.8, "surface_cell": {"a": 3.97, "b": 3.97, "gamma": 90.0}}}, "ground_state": {"method": "r²SCAN", "program": "dft", "energy_above_hull_meV_per_atom": 49, "magnetic_order": "ferromagnetic", "kind_of_order_is_decided_in_this_method": false}, "notes_on_the_results": {"notes": ["Another cut of this face gives 0.5 J/m², as the mean of its two sides.", "Another cut of this face gives 0.47 J/m².", "The remaining notes are on the crystal's structure and ground state.", "The magnetic order is undecided, since the lowest states are too close to rank with confidence.", "The Cu ions lie on a symmetry axis and, by a rough count from the net moment, may have their d level partly filled, and no run started from a Jahn–Teller distortion that alternates from ion to ion. So r²SCAN could have missed a gap that needs such a distortion, or an order of the orbitals or charges."]}, "run_times": {"this_property": ["The learned potential PET-OMat, first guess at the structure, which DFT may not use (17 atoms): 9 s on 4 vCPUs (Intel Xeon).", "The learned potential PET-OMat, screening and relaxations of candidate slabs, 6 runs: from 9 s (at most 96 atoms) to 6.9 min (at most 96 atoms, 10 faces) on 16 vCPUs, summing to 17 min.", "r²SCAN relaxation in a fixed cell, 6 runs (spin-polarised, cell with vacuum): from 15 s (17 atoms, 100 k-points, 4 steps) to 9.7 min (51 atoms, 30 k-points, 8 steps) on 16 vCPUs, summing to 29 min.", "r²SCAN single point, 9 runs (spin-polarised): from 15 s (17 atoms, 196 k-points, cell with vacuum) to 8.1 min (102 atoms, 28 k-points, cell with vacuum) on 16 vCPUs, summing to 24 min.", "Together these used 19 vCPU-hours.", "These runs were for 6 cuts of its faces together."]}}